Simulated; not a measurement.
{"formula": "NbNi2Rh", "space_group": "Pmmn", "property": "relaxed structure and formation energy", "method": {"name": "r²SCAN", "program": "dft", "known_error": "On alloys and other crystals with few anions or none in our tests, it missed measured formation enthalpies by 0.05 eV per atom and volumes by 1.5% on average. Its competing phases and elements may have used any of our builds. Put on one zero, their energies agreed within 0.13 meV per atom in nine of ten, but about one magnetic run in fifty ended in another state."}, "notes": ["A learned potential took the relaxation's first steps, and DFT finished it. No distortion of lower symmetry was looked for, except any that an order of spins or orbitals brings, so the crystal may be unstable against one.", "The hull is built from a list of measured and predicted phases of these elements, in the same method. Most of those were relaxed by a learned potential and then loosely by DFT, which in a few left the potential's cell as it was.", "In our tests the cohesive energies of 22 transition metals missed by 0.4 eV per atom on average, and a compound carries its elements' errors in proportion.", "The states at the Fermi level are averaged over about 0.1 eV.", "The formation energy is relative to bcc Nb, ferromagnetic fcc Ni and fcc Rh.", "Our list of phases has no other structure of this formula, so none was compared."], "structure": {"origin_choice": 2, "cell": {"a": 4.244, "b": 5.26, "c": 4.618}, "sites": [["Nb", "2a", 0.25, 0.25, 0.1638], ["Ni", "4e", 0.25, 0.0013, 0.6578], ["Rh", "2b", 0.25, 0.75, 0.1806]], "relaxed_in": "r²SCAN", "before_relaxation": {"source": "a calculated one, made by putting other elements into a structure from the Materials Project or the Crystallography Open Database and relaxing it with the learned potential PET-OMat", "space_group": "Pmmn", "origin_choice": 2, "cell": {"a": 4.275, "b": 5.305, "c": 4.675}, "sites": [["Nb", "2a", 0.25, 0.25, 0.1608], ["Ni", "4e", 0.25, 0.0014, 0.6571], ["Rh", "2b", 0.25, 0.75, 0.1808]]}}, "values": {"formation_energy_eV_per_atom": -0.377, "energy_above_hull_meV_per_atom": 4, "cohesive_energy_eV_per_atom": 5.67, "band_gap_eV": 0.0, "states_at_fermi_level_per_eV_per_atom": 0.36, "unenhanced_sommerfeld_coefficient_mJ_per_K2_per_mol_of_atoms": 0.86, "density_g_per_cm3": 10.09, "volume_Å3_per_atom": 12.89, "magnetic_order": "none", "dimensions_of_bonding": 3, "is_polar": false, "nearest_neighbours_Å": {"Ni–Rh": 2.57, "Nb–Ni": 2.63}, "neighbours": {"Nb": "8 Ni (6 at 2.63 and 2 at 2.68 Å) and 4 Rh (2 at 2.63 and 2 at 2.65 Å) [anticuboctahedron]", "Ni": "4 Rh (1 at 2.57, 2 at 2.60 and 1 at 2.75 Å), 4 Ni (2 at 2.57, 1 at 2.62 and 1 at 2.64 Å) and 4 Nb (3 at 2.63 and 1 at 2.68 Å) [anticuboctahedron]", "Rh": "8 Ni (2 at 2.57, 4 at 2.60 and 2 at 2.75 Å) and 4 Nb (2 at 2.63 and 2 at 2.65 Å) [anticuboctahedron]"}, "shortest_distances_of_other_pairs_Å": {"Nb–Nb": 3.7, "Rh–Rh": 3.77}, "lowest_mixture_of_other_formulas": [{"formula": "NbNi3", "space_group": "Pmmn", "share_of_atoms": 0.667, "formation_energy_eV_per_atom": -0.281, "structure_is_from": "the Materials Project"}, {"formula": "NbRh3", "space_group": "P6_3/mmc", "share_of_atoms": 0.333, "formation_energy_eV_per_atom": -0.582, "structure_is_from": "the Materials Project"}], "energy_above_that_mixture_meV_per_atom": 4}, "notes_on_the_results": {"notes": ["The relaxed crystal is itself among the listed phases, one from OQMD.", "No lower state came from starting with parallel spins."]}, "run_times": {"relaxation_and_ground_state": ["r²SCAN single point, 5 runs (8 atoms): from 9 s (300 k-points, light settings) to 20 s (864 k-points) on 4 vCPUs (AMD EPYC), summing to 69 s.", "r²SCAN relaxation, 2 runs (8 atoms): 10 s (360 k-points, 6 steps) and 12 s (864 k-points, 4 steps) on 16 vCPUs (AMD EPYC).", "r²SCAN single point with band energies (8 atoms, 420 k-points, bands at 360 k-points): 12 s on 16 vCPUs (AMD EPYC).", "Together these used 14 vCPU-minutes."]}}